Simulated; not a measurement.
{"formula": "BaAg2SnSe4", "space_group": "I222", "property": "point defect", "of": {"defect": "Ag on Ba's site"}, "method": {"name": "HSE06 supercell at one k-point, with the atoms held where r²SCAN+rVV10 left them after a search in PBEsol, and corrected for its size", "program": "VASP 6.6.1, with our DFT code for the band gap and the permittivities, and pydefect 0.10.1 for the correction"}, "notes": ["Charges from +1 to −3 were calculated, in a supercell of 48 atoms whose images lie 11.2 Å apart. There, at one mean-value k-point, away from Γ, VASP relaxed 18 defect structures with PBEsol, and then, with r²SCAN+rVV10, the best at each charge that the defect held. A relaxation stops, often at its first step in the second functional, once it is predicted to gain under 4 meV more in the first or 8 meV in the second, and that gain is counted. One that runs out of steps may have up to 50 meV left. The size correction (after Kumagai and Oba) uses a static permittivity of 10.6 to 14.5 by axis.", "A shallow level's depth isn't the hybrid's own, since the model takes its mass and permittivity from the study in r²SCAN.", "The remaining notes are on the crystal's structure and ground state.", "r²SCAN+rVV10 puts Cu's and Ag's filled d levels too high, so such a compound's gap is typically 0.6 to 1.1 eV too narrow, and can close."], "caution": "Some of these results are doubtful; see the notes after them.", "structure": {"cell": {"a": 7.14, "b": 7.463, "c": 8.339}, "sites": [["Ag", "4i", 0, 0, 0.3208], ["Ba", "2b", 0.5, 0, 0], ["Sn", "2d", 0, 0.5, 0], ["Se", "8k", 0.205, 0.3019, 0.1738]], "relaxed_in": "r²SCAN+rVV10", "starting_structure": "a measured one from the Crystallography Open Database"}, "values": {"host_band_gap_eV": 0.87, "stable_charges": [0, -1], "transition_levels": [{"charges": "0/-1", "above_valence_band_eV": 0.03, "below_conduction_band_eV": 0.83, "kind": "shallow acceptor"}]}, "ground_state": {"method": "r²SCAN+rVV10", "program": "our DFT code", "energy_above_hull_meV_per_atom": 0, "magnetic_order": "none"}, "notes_on_the_results": {"notes": ["VASP then ran HSE06 on four of the defect's structures and on the perfect cell, with the atoms held. Those are the states that were stable in r²SCAN or might become so, with any other spin that lay lowest in PBEsol but that neither of the two could hold, and the hybrid hasn't tested any other charge. The valence-band top is the perfect cell's highest level, moved by r²SCAN's step from its k-point to the true top, and the gap of 0.9 eV is HSE06's by our DFT code. These values leave out spin–orbit coupling, which hardly changes the ground state's gap.", "As the Fermi level rises through the gap, the defect's charge goes from 0 to −1. (0/−1) is shallow: no deeper state of its hole was found, and a hydrogen-like model with a calculated band mass of 0.36 free-electron masses binds it by roughly 0.032 eV. No positive state was found to be stable in the gap.", "Counting from the valence-band top, the study from r²SCAN+rVV10's energies, in the same gap, has (0/−1) shallow, about 0.032 eV from the valence-band top by a hydrogen-like model.", "At a charge of −1, it has 4 Se at 2.60 to 3.49 Å and 3 Ag at 2.95 to 4.20 Å, where Ba had 8 Se at 3.42 Å and 4 Ag at 4.02 Å (of which 3 Ag are now 4.27 to 4.35 Å away and 4 Se are now 4.87 to 5.19 Å away), and lies 2.2 Å off the site.", "In HSE06 some of the charge is in a band at a charge of 0, so that state is left out.", "At a charge of −3 at least one starting structure didn't settle, or rearranged the whole cell, and is left out. Where Ag has a partly filled d or f shell, its levels are less sure, since its structures and spins come from semilocal functionals, and a hybrid too can misplace such a shell.", "These further numbers aren't settled. A state at a charge of 0 isn't counted, since some of the charge is in a band. If it is counted, then by HSE06's own states, at 0, −1, −2 and −3, (0/−1) lies 0.23 eV inside the valence band. The energy of so spread a hole depends on the cell. At its one k-point, the perfect crystal's highest filled level lies 0.35 eV below the valence-band top, and the hole gains up to 0.10 eV by exchange with itself.", "At a charge of −1 it has moved so far that it is really an interstitial beside a vacancy. Only the nearest neighbours are listed, so longer bonds may be left out."], "on_the_method": {"known_error": "This sort of defect wasn't checked systematically, but donors' levels deeper than 0.1 eV were 0.3 eV from measured ones on average, and anion vacancies' 0.5 eV."}}, "run_times": {"this_property": ["Our DFT code, r²SCAN single point, 2 runs (8 atoms): 7 s (45 k-points) and 13 s (192 k-points) on 4 vCPUs (AMD EPYC).", "Our DFT code, r²SCAN single point with band energies, 2 runs (8 atoms, 108 k-points): 13 s (bands at 8 k-points) and 33 s (bands at 95 k-points) on 4 vCPUs (AMD EPYC).", "Our DFT code, HSE06 single point with band energies (8 atoms, 4×4×4 k-mesh, bands at 2 k-points): 62 s on 16 vCPUs (AMD EPYC).", "Our DFT code, HSE06 single point (8 atoms, 4×4×4 k-mesh): 48 s on 16 vCPUs (AMD EPYC).", "Our DFT code, r²SCAN single point with band energies (8 atoms, 96 k-points, bands at 4 k-points): 14 s on 4 vCPUs (AMD EPYC).", "Our DFT code, r²SCAN DFPT Γ-point phonons, permittivity and Born charges with their ground state (8 atoms, 192 k-points, 8×8×8 k-mesh for the density and further k-points of its own for the field's response): 1.9 min on 16 vCPUs (AMD EPYC).", "pydefect, finite-size charge corrections, 21 runs: 2 to 3 s each on 4 vCPUs (AMD EPYC), summing to 52 s.", "Its runs, timed or not, include those on the perfect crystal, and the semilocal search for the defect's structures."]}}